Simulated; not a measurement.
{"formula": "Sc6Co2Zn", "space_group": "Immm", "property": "magnetic ground state among collinear orders", "method": {"name": "r²SCAN", "program": "dft", "known_error": "On metals of V to Ni other than oxides and halides in our tests, it told rightly whether a magnet has a net moment or is an antiferromagnet in 82 of 96, made strong magnets' net moments 14% too large on average, and gave moments to 13 of 22 that have no magnetic order. Its competing phases and elements may have used any of our builds. Put on one zero, their energies agreed within 0.13 meV per atom in nine of ten, but about one magnetic run in fifty ended in another state."}, "notes": ["The moments are spins alone, and a site's is that within a sphere whose radius is about 0.4 of its atom's shortest bond.", "A label such as Sc1 counts that element's sites, in the structure's order.", "r²SCAN puts the magnetic metals Cr, Fe and Co too low in energy beside many of their compounds, so one that has been made can seem unstable, most of all where that element is among its competing phases.", "Plain r²SCAN's moments in the antiferromagnetic metals that we tested were about right where the measured ones are large, but 1 to 2 μB too high where those are about 2 μB or less. Plain r²SCAN also gives moments, small or large, to many metals that have no magnetic order."], "caution": "Some of these results are doubtful; see the notes after them.", "structure": {"cell": {"a": 8.613, "b": 8.81, "c": 9.173}, "sites": [["Sc", "8l", 0, 0.3007, 0.2397], ["Sc", "8m", 0.1934, 0, 0.1742], ["Sc", "8n", 0.2799, 0.3171, 0], ["Co", "4g", 0, 0.1583, 0], ["Co", "4i", 0, 0, 0.3799], ["Zn", "2b", 0, 0.5, 0.5], ["Zn", "2d", 0.5, 0, 0.5]], "relaxed_in": "r²SCAN", "starting_structure": "a calculated one from the Alexandria database"}, "values": {"magnetic_order": "antiferromagnetic", "kind_of_order_is_decided_in_this_method": false, "net_moment_μB_per_formula_unit": 0.0, "site_moments_μB": {"Sc1": [0.11, -0.11], "Sc2": [0.08, -0.08], "Co1": [0.5, -0.5], "Co2": [0.5, -0.5]}, "list_of_orders": [{"order": "spins opposed in none of the Co1–Co2 pairs at 3.75 Å, half at 5.37 Å and half of the Co1–Co1 pairs at 6.50 Å", "energy_meV_per_magnetic_atom": -3.2}, {"order": "the ground state's order (spins opposed in none of the Co1–Co2 pairs at 3.75 Å, all at 5.37 Å and all of the Co1–Co1 pairs at 6.50 Å)", "energy_meV_per_magnetic_atom": -2.7}, {"order": "spins opposed in all of the Co1–Co2 pairs at 3.75 Å, none at 5.37 Å and all of the Co1–Co1 pairs at 6.50 Å", "energy_meV_per_magnetic_atom": -2.0}, {"order": "parallel spins on Co1 and Co2 (0.4 μB on Co)", "energy_meV_per_magnetic_atom": 0}]}, "ground_state": {"method": "r²SCAN", "program": "dft", "energy_above_hull_meV_per_atom": 39}, "notes_on_the_results": {"notes": ["By their coarse meshes of k-points, the list's energies can be several meV off.", "The magnetic order is undecided, since the lowest states are too close to rank with confidence. The values are for one of them. Spins are parallel out to 3.75 Å, and opposed in all of the Co1–Co2 pairs at 5.37 Å and in none at 5.86 Å. The spins form alternating (100) layers, 4.3 Å apart. DFT often gives a metal weak moments that the real one lacks, so this one's may not be real.", "This is the lowest state found from 19 collinear starts. The list's distances and energies, per Co, are from rougher runs with fewer k-points, on the structure relaxed from parallel spins. With the full k-points, and relaxed only where that promised a gain, this state lies 3.5 meV per Co below the state whose large Co spins are parallel. Relaxing this order promised next to no gain, so its structure is the one to which the parallel start relaxed. The order that is lowest in the list has no final run to set against this one, so the pattern of the opposed spins is in doubt. The list leaves out further states, from −0.9 up."]}}